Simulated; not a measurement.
{"formula": "SrCo2P4", "space_group": "I4/mmm", "property": "optical response and colour of a metal", "method": {"name": "r²SCAN", "program": "dft", "known_error": "In our tests on 21 metals, its reflectance near 633 nm missed the measured one by 4 percentage points in the median, but by 19 to 28 in copper, TiN and AuAl₂, and in an earlier test by 38 in VN."}, "notes": ["The spectrum is that of independent particles, without local fields or spin–orbit coupling. The free electrons' damping isn't calculated, but taken as 0.1 eV. The transitions between bands are smeared by 0.1 eV, and their lifetimes, which would smooth peaks and dips, are left out.", "A reflectance is a flat surface's at normal incidence, and the colour is that of its mirror reflection in daylight. They and ε are means over polarisations. The film is free-standing and has that mean ε, and the sunlight is AM1.5G. The sphere is far smaller than the wavelength, and a value for a range is a mean over photon energy.", "These are the figures of the magnetic order that is given, and can change much with that order. The plasma energy and colour can be far off if the moments are false.", "The lowest plasmon is taken as the first energy at which ε₁ rises through zero with an ε₂ under 2, or under 5 if that zero is sharp. The strongest peak of energy loss can lie far higher. Over 8 eV ε₁ often grazes zero, so the plasmon can be many eV wide, and another zero could have counted. Its energy hasn't been tested against measurement.", "The remaining notes are on the crystal's structure and ground state.", "r²SCAN puts the magnetic metals Cr, Fe and Co too low in energy beside many of their compounds, so one that has been made can seem unstable, most of all where that element is among its competing phases."], "caution": "The crystal's structure or ground state is in some doubt; see the notes after the results.", "values": {"unscreened_plasma_energy_of_free_electrons_eV": 4.05, "least_unscreened_plasma_energy_over_polarisations_eV": 3.76, "polarisation_of_plasmon_and_onset": "across c", "lowest_plasmon_eV": 16.1, "interband_onset_eV": null, "reflectance_percent": {"450 nm": 46, "550 nm": 42, "633 nm": 42, "650 nm": 41}, "permittivity_at_633_nm": {"ε1": 6.0, "ε2": 14}, "interband_ε2": {"0.5 eV": 32, "0.75 eV": 18, "1 eV": 12, "1.25 eV": 11, "1.5 eV": 9.0, "2 eV": 14, "3 eV": 13, "5 eV": 6.4}, "colour_CIELAB": {"L*": 71, "a*": 1, "b*": -4, "C*": 4}, "sunlight_absorbed_by_an_opaque_piece_percent": 52, "daylight_through_a_10_nm_film_percent": 32, "width_of_hyperbolic_range_eV": 0.0, "absorption_of_a_small_sphere_in_water_um2_per_um3": {"400 to 700 nm": 15, "700 to 1350 nm": 9.4}, "mean_interband_ε2_from_800_to_2500_nm": 14}, "structure": {"cell": {"a": 6.578, "c": 5.333}, "sites": [["Sr", "2a", 0, 0, 0], ["Co", "4d", 0, 0.5, 0.25], ["P", "8j", 0.2575, 0.5, 0]], "relaxed_in": "r²SCAN", "starting_structure": "a calculated one from the Alexandria database"}, "ground_state": {"method": "r²SCAN", "program": "dft", "energy_above_hull_meV_per_atom": 57, "magnetic_order": "ferromagnetic", "kind_of_order_is_decided_in_this_method": false}, "notes_on_the_results": {"notes": ["The free electrons' plasma energy is 4.05 eV (4.2 across c and 3.8 along c). The plasmon is given for light polarised across c, where the crystal conducts best. That polarisation's ε₁ first rises through zero at 1.49 eV, but with an ε₂ of 8.6 that is too damped to count as a plasmon. The lowest zero that is sharp, or has little loss, is the plasmon at 16.10 eV. By axis, the lowest plasmons are: none under 8 eV (a zero at 1.49 eV is too damped) across c and 3.26 eV (a zero at 0.92 eV is too damped) along c.", "Up to 8 eV, the mean ε₂ of the transitions between bands has local peaks of 14 at 2.0 eV and 12 at 3.8 eV. For light polarised across c, the ε₂ of the transitions between bands is already over 1 at 0.3 eV, the lowest energy that is looked at, so no onset is given. A clear window, in which it stays under 1 just above the plasmon, is looked for only where the plasmon lies under 5 eV.", "At 633 nm, by axis, ε is 5.2 + 10i across c and 7.5 + 21i along c. Depending on the polarisation, it reflects 37% across c and 50% along c, a contrast of 13 points.", "Between 0.5 and 5 eV, a small sphere of it in water absorbs with its most prominent peak at 3.21 eV, where its cross-section for each volume is 33 μm² per μm³ and ε is −0.79 + 5.1i for the polarisation that absorbs most. By 5 eV that cross-section has risen further, to 64. The sphere's plasmon needs ε₁ near −3.5 and a small ε₂.", "From 2.23 eV to 3.26 eV, ε₁ is negative for one polarisation and positive for another, and that is the widest of several such stretches. But to count as hyperbolic it has to be larger in size than ε₂ in both, and no such range is 0.05 eV wide. Within that stretch it comes nearest at 2.90 eV, where ε is 6.1 + 14i across c and −4.1 + 9.5i along c.", "The remaining notes are on the crystal's structure and ground state.", "The magnetic order is undecided, since the lowest states are too close to rank with confidence. DFT often gives a metal weak moments that the real one lacks, so this one's may not be real."]}, "run_times": {"this_property": ["r²SCAN single point with independent-particle optics (7 atoms, 768 k-points, 384-point k-mesh for the optics, 84 bands, k·p interpolation between the k-points, spin-polarised): 84 s on 4 vCPUs (AMD EPYC)."]}}